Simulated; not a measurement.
{"formula": "(NH4)2SnCl6", "space_group": "Fm-3m", "property": "spin–orbit splittings at the band edges", "method": {"name": "r²SCAN with spin–orbit coupling", "program": "dft", "known_error": "In our tests on 11 semiconductors with no atom heavier than tellurium, r²SCAN's split-off energies were typically 5% under the measured ones (in Carrier and Wei, arXiv:cond-mat/0403409), while its gaps are usually too narrow, and its spin splittings have had only one test against measurement (Sakano et al., arXiv:1205.3005)."}, "notes": ["The bands, and so the gap, were made self-consistent with spin–orbit coupling, with no atom moved.", "The crystal has an inversion, which with time reversal keeps every level twofold, so no band's spins are split.", "The remaining notes are on the crystal's structure and ground state.", "In a crystal of molecules, the gap in r²SCAN+rVV10 was typically 35 to 45% narrower than by G₀W₀ in our tests."], "structure": {"cell": {"a": 10.051}, "sites": [["N", "8c", 0.25, 0.25, 0.25], ["H", "32f", 0.1912, 0.1912, 0.1912], ["Sn", "4a", 0, 0, 0], ["Cl", "24e", 0.2428, 0, 0]], "relaxed_in": "r²SCAN+rVV10", "starting_structure": "a calculated one from the Materials Project"}, "values": {"r²SCAN_gap_without_the_coupling_eV": 3.03, "r²SCAN_gap_with_the_coupling_eV": 3.01, "valence_top_at": "Γ", "conduction_bottom_at": "Γ", "valence_split_off_energy_eV": 0.069, "valence_spin_splitting_meV": 0, "valence_spin_splitting_coefficient_α_eV_Å": 0, "conduction_spin_splitting_meV": 0, "conduction_spin_splitting_coefficient_α_eV_Å": 0}, "ground_state": {"method": "r²SCAN+rVV10", "program": "dft", "energy_above_hull_meV_per_atom": 15, "magnetic_order": "none"}, "notes_on_the_results": {"notes": ["Without the coupling, the valence edge at Γ is a threefold level. With it, the edge there is fourfold, counting spins, and a twofold level lies 69 meV lower, which is the split-off energy.", "Without the coupling, the conduction edge isn't a threefold level that lies clear of the other bands, so it gets no split-off energy.", "The remaining notes are on the crystal's structure and ground state.", "The crystal lies 15 meV per atom above another structure of this formula, a measured one (COD 9013381) in space group Fm-3m too but with its atoms arranged differently."]}, "run_times": {"this_property": ["r²SCAN single point, 2 runs (17 atoms): 9 s (4×4×4 k-mesh) and 10 s (6×6×6 k-mesh) on 4 vCPUs (Intel Xeon).", "r²SCAN single point with band energies, 2 runs (17 atoms, 4×4×4 k-mesh): 9 s (bands at 2 k-points) and 13 s (bands at 20 k-points) on 4 vCPUs (Intel Xeon).", "r²SCAN+SOC single point with band energies (17 atoms, 4×4×4 k-mesh, with a search for the band edges over many further k-points): 4 s on 16 vCPUs (AMD EPYC).", "Together these used 3.8 vCPU-minutes."]}}